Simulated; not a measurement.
{"formula": "AgZnGaF6", "space_group": "P-31c", "property": "orbital make-up of the electronic states", "method": {"name": "r²SCAN, with Löwdin's projections of the states", "program": "our DFT code", "known_error": "In our tests on 61 crystals, our DFT code and VASP agreed within 0.05 eV on a centre and 1 point on a share nine times in ten, but another choice of orbitals often changes a share by 10 to 60% of itself, and typically moves a centre by 0.1 eV, or by 0.3 for an early metal's d and 0.7 for a metal's p."}, "notes": ["Our DFT code projects the states on free atoms' orbitals, made orthogonal by Löwdin's method, and our own script averages over energy, so counts and shares are approximate.", "A shell's centre is the mean energy of the middle 80% of its filled states, over all its element's atoms, and its marks are the means around their 10% and 90% points. Its count includes its share of the bonds, so a formally empty shell has one too.", "What a shell has below the lowest energy that is counted, as in the 2s bands of N, O and F, is left out, so its count can be short.", "In our tests against measurement (in arXiv:1505.05245 and arXiv:2007.11150), r²SCAN put the d states of Zn and Cd 1.6 to 3.2 eV too high.", "Energies are from the valence-band top, and states are counted down to −12 eV, or −17 for Zn 3d and Ga 4s. A shell may have gaps between its marks, so its centre is a mean and needn't be a level. Weight in a distant band can pull a mark far out, and the centre too.", "The shares of the highest filled and the lowest empty state are means over any states that are degenerate with them. Those within 0.3 eV can differ, since a flatter band nearby can outweigh that state.", "The remaining notes are on the crystal's structure and ground state.", "r²SCAN puts Cu's and Ag's filled d levels too high, so such a compound's gap is typically 1 to 2 eV too narrow, and can close."], "caution": "Some of these results are doubtful; see the notes after them.", "structure": {"cell": {"a": 5.252, "c": 10.24}, "sites": [["Ag", "2b", 0, 0, 0], ["Zn", "2c", "1/3", "2/3", 0.25], ["Ga", "2d", "2/3", "1/3", 0.25], ["F", "12i", 0.019, 0.3823, 0.6467]], "relaxed_in": "r²SCAN", "starting_structure": "a calculated one from the Alexandria database"}, "values": {"filled_shells": {"Ag 4d": {"electrons_per_atom": 10.0, "centre_eV": -0.56, "lower_mark_eV": -1.6, "upper_mark_eV": -0.1}, "Zn 3d": {"electrons_per_atom": 10.0, "centre_eV": -4.62, "lower_mark_eV": -6.2, "upper_mark_eV": -2.5}, "Ga 4s": {"electrons_per_atom": 0.4, "centre_eV": -7.58, "lower_mark_eV": -7.6, "upper_mark_eV": -6.5}, "Ga 4p": {"electrons_per_atom": 0.5, "centre_eV": -5.66, "lower_mark_eV": -6.3, "upper_mark_eV": -3.6}, "F 2p": {"electrons_per_atom": 5.6, "centre_eV": -4.4, "lower_mark_eV": -6.4, "upper_mark_eV": -2.9}}, "shares_within_0.3_eV_of_the_valence_band_top_percent": {"Ag 4d": 86, "F 2p": 12, "the rest": 1}, "shares_within_0.3_eV_of_the_conduction_band_bottom_percent": {"Ga 4s": 14, "F 2p": 3, "Ga 4p": 1, "the rest": 81}, "shares_of_the_highest_filled_state_percent": {"Ag 4d": 83, "F 2p": 16, "Zn 3d": 1, "the rest": 1}, "shares_of_the_lowest_empty_state_percent": {"Ga 4s": 14, "F 2p": 2, "the rest": 84}}, "ground_state": {"method": "r²SCAN", "program": "our DFT code", "energy_above_hull_meV_per_atom": 20, "magnetic_order": "none"}, "notes_on_the_results": {"notes": ["The rest of the states lies in shells that aren't named, such as most elements' outer s, or in no orbital, as between the atoms. At the conduction-band bottom it is so large that the named shells are a poor description. Most metals' empty p shells aren't projected on, so their neighbours' counts and shares take in part of that weight."]}, "run_times": {"this_property": ["Our DFT code, r²SCAN single point with density of states (18 atoms, 108 k-points, 864-point k-mesh for the density of states): 15 s on 16 vCPUs (AMD EPYC)."]}}